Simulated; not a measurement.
{"formula": "In3AlSb4", "space_group": "I-42m", "property": "self-trapping of a carrier as a small polaron", "of": {"carrier": "hole"}, "method": {"name": "r²SCAN+rVV10 supercell at one k-point, searched from several distortions in PBEsol, with the carrier's self-interaction avoided by taking its energy from an orbital of the distorted, neutral cell and its forces from a run with a twentieth of it", "program": "VASP 6.6.1, with our DFT code for the permittivities", "known_error": "In 34 cases in oxides and halides, of which only three were free holes, it agreed with measurement on whether a carrier traps itself."}, "notes": ["A starting distortion around a single atom was calculated for Sb and In, and for no other element.", "The values leave out spin–orbit coupling.", "The remaining notes are on the crystal's structure and ground state.", "Without spin–orbit coupling, a narrow gap in r²SCAN+rVV10 of a compound of Sb, Te, Hg or Tl can be too wide as well as too narrow.", "With spin–orbit coupling a gap in r²SCAN+rVV10 is usually too narrow, so it needn't be nearer the real one than the gap without."], "structure": {"cell": {"a": 6.425, "c": 12.845}, "sites": [["In", "2a", 0, 0, 0], ["In", "4d", 0, 0.5, 0.25], ["Al", "2b", 0, 0, 0.5], ["Sb", "8i", 0.2395, 0.2395, 0.3792]], "relaxed_in": "r²SCAN+rVV10", "starting_structure": "a guess, made by putting other elements into another crystal's structure, and relaxing or resizing it with learned potentials"}, "values": {"trapping_energy_eV": 0.0}, "ground_state": {"method": "r²SCAN+rVV10", "program": "our DFT code", "energy_above_hull_meV_per_atom": 1, "magnetic_order": "none"}, "notes_on_the_results": {"notes": ["The supercell has 48 atoms, and its images lie 12.0 Å apart. In that cell, at one mean-value k-point, away from Γ, VASP relaxed three starting distortions with PBEsol, in which none bound the hole, and then the likeliest of them with r²SCAN+rVV10. In r²SCAN+rVV10, at that k-point, the undistorted cell's highest filled orbital is 73% on Sb and 24% on In, counting only what lies within spheres about the atoms.", "No self-trapped hole was found. From the likeliest starting structure it spread too far to count as localised in both functionals, even when the forces that it exerts on the atoms were artificially increased. So the trapping energy is given as 0. A large polaron, wider than the cell, isn't ruled out."]}, "run_times": {"this_property": ["Our DFT code, r²SCAN single point, 2 runs (8 atoms): 7 s (32 k-points) and 11 s (147 k-points) on 4 vCPUs (AMD EPYC).", "Our DFT code, r²SCAN single point with band energies, 2 runs (8 atoms, 5×5×5 k-mesh): 11 s (bands at 3 k-points) and 20 s (bands at 61 k-points) on 4 vCPUs (AMD EPYC).", "Our DFT code, r²SCAN DFPT Γ-point phonons, permittivity and Born charges with their ground state (8 atoms, 147 k-points, further k-points of its own for the field's response): 71 s on 16 vCPUs (AMD EPYC)."]}}